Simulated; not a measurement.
{"formula": "Sr4IrZn3", "space_group": "Pmm2", "property": "relaxed structure and formation energy", "method": {"name": "r²SCAN", "program": "our DFT code", "known_error": "On alloys and other crystals with few anions or none in our tests, it missed measured formation enthalpies by 0.05 eV per atom and volumes by 1.5% on average. Its competing phases and elements may have used any of our builds. Put on one zero, their energies agreed within 0.13 meV per atom in nine of ten, but about one magnetic run in fifty ended in another state."}, "notes": ["A learned potential took the relaxation's first steps, and DFT finished it. No distortion of lower symmetry was looked for, except any that an order of spins or orbitals brings, so the crystal may be unstable against one.", "The values with spin–orbit coupling rest on a further run, with no atom moved. All the others leave it out. In our tests on six compounds, our DFT code and VASP differed by 0.01 eV per atom on average in the coupling's effect on the formation energy.", "The hull is built from a list of measured and predicted phases of these elements, in the same method. Most of those were relaxed by a learned potential and then loosely by DFT, which in a few left the potential's cell as it was.", "In our tests the cohesive energies of 22 transition metals missed by 0.4 eV per atom on average, and a compound carries its elements' errors in proportion.", "The states at the Fermi level are averaged over about 0.1 eV.", "A label such as Sr1 counts that element's sites, in the structure's order.", "The formation energy is relative to fcc Sr (ferromagnetic in r²SCAN, unlike the real metal; the moments lower that metal by about 8 meV per Sr atom), fcc Ir and hcp Zn.", "Our list of phases has no other structure of this formula, so none was compared."], "structure": {"cell": {"a": 4.448, "b": 4.578, "c": 11.604}, "sites": [["Sr", "1a", 0, 0, 0], ["Sr", "1b", 0, 0.5, 0.4606], ["Sr", "1c", 0.5, 0, 0.6924], ["Sr", "1d", 0.5, 0.5, 0.1982], ["Ir", "1a", 0, 0, 0.2829], ["Zn", "1b", 0, 0.5, 0.7848], ["Zn", "1c", 0.5, 0, 0.3838], ["Zn", "1d", 0.5, 0.5, 0.8947]], "relaxed_in": "r²SCAN", "before_relaxation": {"source": "a calculated one from the Alexandria database", "space_group": "Pmm2", "cell": {"a": 4.522, "b": 4.534, "c": 11.71}, "sites": [["Sr", "1a", 0, 0, 0], ["Sr", "1b", 0, 0.5, 0.4606], ["Sr", "1c", 0.5, 0, 0.6919], ["Sr", "1d", 0.5, 0.5, 0.1977], ["Ir", "1a", 0, 0, 0.2808], ["Zn", "1b", 0, 0.5, 0.782], ["Zn", "1c", 0.5, 0, 0.3845], ["Zn", "1d", 0.5, 0.5, 0.8962]]}}, "values": {"formation_energy_eV_per_atom": -0.254, "energy_above_hull_meV_per_atom": 27, "cohesive_energy_eV_per_atom": 2.59, "band_gap_eV": 0.0, "states_at_fermi_level_per_eV_per_atom": 0.62, "unenhanced_sommerfeld_coefficient_mJ_per_K2_per_mol_of_atoms": 1.46, "density_g_per_cm3": 5.19, "volume_Å3_per_atom": 29.53, "magnetic_order": "none", "formation_energy_with_spin_orbit_eV_per_atom": -0.243, "band_gap_with_spin_orbit_eV": 0.0, "states_at_fermi_level_with_spin_orbit_per_eV_per_atom": 0.64, "dimensions_of_bonding": 3, "is_polar": true, "nearest_neighbours_Å": {"Ir–Zn": 2.51, "Zn–Zn": 2.56, "Sr–Ir": 3.08, "Sr–Zn": 3.14}, "neighbours": {"Sr1": "1 Ir at 3.28 Å, 6 Zn (2 at 3.39 and 4 at 3.42 Å) and 4 Sr at 3.93 Å", "Sr2": "2 Ir at 3.08 Å, 5 Zn (4 at 3.31 and 1 at 3.76 Å) and 6 Sr (2 at 3.77 and 4 at 4.17 Å)", "Sr3": "7 Zn (2 at 3.28, 4 at 3.37 and 1 at 3.58 Å) and 6 Sr (4 at 4.17 and 2 at 4.21 Å)", "Sr4": "3 Zn (2 at 3.14 and 1 at 3.52 Å), 4 Ir at 3.34 Å and 6 Sr (2 at 3.77 and 4 at 3.93 Å)", "Ir": "2 Zn at 2.51 Å (125° apart) and 7 Sr (2 at 3.08, 1 at 3.28 and 4 at 3.34 Å)", "Zn1 and Zn3": "2 Zn at 2.56 Å (120° apart) and 7 Sr at 3.28 to 3.76 Å", "Zn2": "2 Ir at 2.51 Å (125° apart) and 7 Sr (2 at 3.14, 4 at 3.31 and 1 at 3.58 Å)"}, "lowest_mixture_of_other_formulas": [{"formula": "Sr3IrZn2", "space_group": "Pnma", "share_of_atoms": 0.75, "formation_energy_eV_per_atom": -0.308, "structure_is_from": "Alexandria"}, {"formula": "SrZn", "space_group": "Pnma", "share_of_atoms": 0.25, "formation_energy_eV_per_atom": -0.201, "structure_is_from": "the Materials Project"}], "energy_above_that_mixture_meV_per_atom": 27}, "notes_on_the_results": {"notes": ["The relaxed crystal is itself among the listed phases, one from Alexandria.", "No lower state came from starting with parallel spins."]}, "run_times": {"relaxation_and_ground_state": ["The learned potential PET-MAD, first guess at the structure, which DFT may not use (8 atoms): 15 s on 4 vCPUs (AMD EPYC).", "Our DFT code, r²SCAN single point, 5 runs (8 atoms): from 11 s (128 k-points, light settings) to 49 s (36 k-points, spin-polarised) on 4 vCPUs (AMD EPYC), summing to 2.5 min.", "Our DFT code, r²SCAN relaxation (8 atoms, 168 k-points, 5 steps): 18 s on 16 vCPUs (AMD EPYC).", "Our DFT code, r²SCAN single point with band energies (8 atoms, 196 k-points, bands at 186 k-points): 14 s on 16 vCPUs (AMD EPYC).", "Our DFT code, r²SCAN single point with density of states (8 atoms, 96 k-points, 768-point k-mesh for the density of states): 14 s on 16 vCPUs (AMD EPYC).", "Our DFT code, r²SCAN+SOC single point with density of states (8 atoms, 96 k-points, 768-point k-mesh for the density of states): 40 s on 16 vCPUs (AMD EPYC).", "Together these used 34 vCPU-minutes."]}}